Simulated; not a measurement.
{"formula": "V5Ru3", "space_group": "Cmmm", "property": "optical response and colour of a metal", "method": {"name": "r²SCAN", "program": "dft", "known_error": "In our tests on 21 metals, its reflectance near 633 nm missed the measured one by 4 percentage points in the median, but by 19 to 28 in copper, TiN and AuAl₂, and in an earlier test by 38 in VN."}, "notes": ["The spectrum is that of independent particles, without local fields or spin–orbit coupling. The free electrons' damping isn't calculated, but taken as 0.1 eV. The transitions between bands are smeared by 0.1 eV, and their lifetimes, which would smooth peaks and dips, are left out.", "A reflectance is a flat surface's at normal incidence, and the colour is that of its mirror reflection in daylight. They and ε are means over polarisations. The film is free-standing and has that mean ε, and the sunlight is AM1.5G. The sphere is far smaller than the wavelength, and a value for a range is a mean over photon energy. The dip is the lowest clear local minimum from 390 to 750 nm, and its place is only rough.", "These are the figures of the magnetic order that is given, and can change much with that order. The plasma energy and colour can be far off if the moments are false.", "The lowest plasmon is taken as the first energy at which ε₁ rises through zero with an ε₂ under 2, or under 5 if that zero is sharp. The strongest peak of energy loss can lie far higher. Over 8 eV ε₁ often grazes zero, so the plasmon can be many eV wide, and another zero could have counted. Its energy hasn't been tested against measurement."], "caution": "The crystal's structure or ground state is in some doubt; see the notes after the results.", "structure": {"cell": {"a": 5.956, "b": 8.433, "c": 4.216}, "sites": [["V", "2a", 0, 0, 0], ["V", "4e", 0.25, 0.25, 0], ["V", "4h", 0.2441, 0, 0.5], ["Ru", "2b", 0.5, 0, 0], ["Ru", "4j", 0, 0.2518, 0.5]], "relaxed_in": "r²SCAN", "starting_structure": "a calculated one from the Alexandria database"}, "values": {"unscreened_plasma_energy_of_free_electrons_eV": 4.43, "least_unscreened_plasma_energy_over_polarisations_eV": 4.08, "polarisation_of_plasmon_and_onset": "along a", "lowest_plasmon_eV": 10.79, "interband_onset_eV": null, "reflectance_percent": {"450 nm": 63, "550 nm": 60, "633 nm": 60, "650 nm": 60}, "permittivity_at_633_nm": {"ε1": 5.2, "ε2": 34}, "dip_in_reflectance": {"wavelength_nm": 610, "reflectance_percent": 59}, "interband_ε2": {"0.5 eV": 85, "0.75 eV": 64, "1 eV": 52, "1.25 eV": 56, "1.5 eV": 45, "2 eV": 33, "3 eV": 32, "5 eV": 13}, "colour_CIELAB": {"L*": 82, "a*": 0, "b*": -2, "C*": 2}, "sunlight_absorbed_by_an_opaque_piece_percent": 35, "daylight_through_a_10_nm_film_percent": 11, "width_of_hyperbolic_range_eV": 0.0, "absorption_of_a_small_sphere_in_water_um2_per_um3": {"400 to 700 nm": 7.4, "700 to 1350 nm": 3.0}, "mean_interband_ε2_from_800_to_2500_nm": 58}, "ground_state": {"method": "r²SCAN", "program": "dft", "energy_above_hull_meV_per_atom": 0, "magnetic_order": "ferrimagnetic", "kind_of_order_is_decided_in_this_method": false}, "notes_on_the_results": {"notes": ["The free electrons' plasma energy is 4.43 eV (4.6 along a, 4.6 along b and 4.1 along c). The plasmon is given for light polarised along a, where the crystal conducts best. That polarisation's ε₁ first rises through zero at 0.90 eV, but with an ε₂ of 56 that is too damped to count as a plasmon. The lowest zero that is sharp, or has little loss, is the plasmon at 10.79 eV.", "For light polarised along a, the ε₂ of the transitions between bands is already over 1 at 0.3 eV, the lowest energy that is looked at, so no onset is given. A clear window, in which it stays under 1 just above the plasmon, is looked for only where the plasmon lies under 5 eV.", "At 633 nm, depending on the polarisation, it reflects 60% along a, 58% along b and 61% along c, a contrast of 4 points by the unrounded values.", "The absorption of a small sphere of it in water has no strong, clear peak between 0.5 and 5 eV, but rises to 33 μm² per μm³ by 5 eV. The sphere's plasmon needs ε₁ near −3.5 and a small ε₂.", "From 1.34 eV to 1.67 eV, ε₁ is negative for one polarisation and positive for another, and that is the widest of several such stretches. But to count as hyperbolic it has to be larger in size than ε₂ in both, and no such range is 0.05 eV wide. Within that stretch it comes nearest at 1.44 eV, where ε is −1.4 + 47i along a, 1.8 + 47i along b and −0.38 + 49i along c.", "The remaining notes are on the crystal's structure and ground state.", "The magnetic order is undecided, since the lowest states are too close to rank with confidence. DFT often gives a metal weak moments that the real one lacks, so this one's may not be real."]}, "run_times": {"this_property": ["r²SCAN single point with independent-particle optics (8 atoms, 900 k-points, 74 empty bands, spin-polarised): 35 min on 16 vCPUs (AMD EPYC)."]}}